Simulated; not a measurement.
{"formula": "Cu2ZnSiSe4", "space_group": "I-4", "property": "electronic permittivity and Born charges", "method": {"name": "HSE06 perturbation theory, with the ions held, on the structure from r²SCAN", "program": "dft", "known_error": "In our tests of HSE06 on 19 crystals without moments, the electronic permittivity was typically 2% from the measured one, and at worst 35% too low."}, "notes": ["Those differ slightly, which adds to the error of any difference between the runs, and can by itself fail a check.", "The indices and the reflectance, at normal incidence, hold well below the gap and above the vibrations, and the polarisability is by Clausius and Mossotti's relation.", "Tensors have x along a and y in the plane of a and b, and a Born tensor is that of the atom at its site's listed position, with a row for each direction of the field. An element's sites are numbered in the structure's order.", "The structure's stability wasn't tested in HSE06.", "The remaining notes are on the crystal's structure and ground state.", "r²SCAN puts Cu's and Ag's filled d levels too high, so such a compound's gap is typically 0.6 to 1.1 eV too narrow, and can close."], "caution": "Some of these results are doubtful; see the notes after them.", "values": {"electronic_permittivity": 7.23, "refractive_index": 2.69, "principal_refractive_indices": [2.69, 2.69, 2.69], "birefringence": 0.0, "reflectance_below_the_gap": 0.21, "electronic_polarisability_Å3_per_formula_unit": 27.3, "electronic_permittivity_tensor": [[7.23, 0, 0], [0, 7.23, 0], [0, 0, 7.24]], "born_charges_e": [{"site": "Cu1", "mean": 0.86, "tensor": [[0.82, 0.08, 0], [-0.08, 0.82, 0], [0, 0, 0.93]]}, {"site": "Cu2", "mean": 0.9, "tensor": [[1.03, -0.02, 0], [0.02, 1.03, 0], [0, 0, 0.65]]}, {"site": "Zn", "mean": 2.13, "tensor": [[2.02, 0.26, 0], [-0.26, 2.02, 0], [0, 0, 2.36]]}, {"site": "Si", "mean": 2.67, "tensor": [[2.65, -0.11, 0], [0.11, 2.65, 0], [0, 0, 2.71]]}, {"site": "Se", "mean": -1.64, "tensor": [[-1.77, 0.15, -0.6], [0.26, -1.49, 0.16], [-0.56, 0.09, -1.66]]}]}, "structure": {"cell": {"a": 5.56, "c": 10.938}, "sites": [["Cu", "2a", 0, 0, 0], ["Cu", "2c", 0, 0.5, 0.25], ["Zn", "2b", 0, 0, 0.5], ["Si", "2d", 0, 0.5, 0.75], ["Se", "8g", 0.2368, 0.2553, 0.8709]], "relaxed_in": "r²SCAN", "starting_structure": "a calculated one from the Materials Project"}, "ground_state": {"method": "r²SCAN", "program": "dft", "energy_above_hull_meV_per_atom": 0, "magnetic_order": "none"}, "notes_on_the_results": {"notes": ["The field's k-mesh was a little too coarse. So HSE06's response is corrected by two thirds of the change that r²SCAN shows from that mesh to a converged one, since HSE06's electronic permittivity changed by about that share in our tests. Uncorrected, the mean electronic permittivity is 6.96.", "Where the gap without exact exchange is narrow or closed, as it is here, HSE06's electronic permittivity can be far off."]}, "run_times": {"this_property": ["HSE06 single point (8 atoms, 4×4×4 k-mesh): 23 s on 16 vCPUs (AMD EPYC).", "HSE06 DFPT permittivity and Born charges with their ground state (8 atoms, 4×4×4 k-mesh): 8.8 min on 16 vCPUs (AMD EPYC).", "r²SCAN DFPT permittivity and Born charges with their ground state (8 atoms, 4×4×4 k-mesh): 3.2 min on 4 vCPUs (AMD EPYC).", "r²SCAN DFPT permittivity and Born charges with their ground state (8 atoms, 128 k-points, 432-point k-mesh for the density and further k-points of its own for the field's response): 58 s on 16 vCPUs (AMD EPYC).", "Together these used 2.9 vCPU-hours."]}}